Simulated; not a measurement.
{"formula": "In2TeSe4", "space_group": "I4/m", "property": "point defect", "of": {"defect": "Sb on Te's site"}, "method": {"name": "DD-RSH-CAM supercell at one k-point, with the atoms held where r²SCAN+rVV10 left them after a search in PBEsol, and corrected for its size", "program": "VASP 6.6.1, with our DFT code for the band gap and the permittivities, and pydefect 0.10.1 for the correction", "known_error": "Four deep acceptors' levels were 0.4 to 1.2 eV deeper than measured."}, "notes": ["Charges from +1 to −1 were calculated, in a supercell of 56 atoms whose images lie 12.8 Å apart. There, at one mean-value k-point, away from Γ, VASP relaxed ten defect structures with PBEsol, and then, with r²SCAN+rVV10, the best at each charge that the defect held. A relaxation stops, often at its first step in the second functional, once it is predicted to gain under 4 meV more in the first or 8 meV in the second, and that gain is counted. One that runs out of steps may have up to 50 meV left. The size correction (after Kumagai and Oba) uses a static permittivity of 10 to 23 by axis.", "VASP then ran DD-RSH-CAM on three of the defect's structures and on the perfect cell, with the atoms held. Those are the states that were stable in r²SCAN or might become so, and the hybrid hasn't tested any other charge. The valence-band top is the perfect cell's highest level, moved by r²SCAN's step from its k-point to the true top, and the gap of 2.2 eV is DD-RSH-CAM's by our DFT code. These values leave out spin–orbit coupling, which hardly changes the ground state's gap. DD-RSH-CAM's share of exact exchange falls from 100% at short range to 11% at long range, which is the inverse of the crystal's electronic permittivity, and is half way between at 0.4 Å.", "This Sb has no valence electron left to give once the defect's charge is −1, so at +1 the further holes are on the host's atoms. Only the nearest neighbours are listed, so longer bonds may be left out.", "The remaining notes are on the crystal's structure and ground state.", "The gap in r²SCAN+rVV10 is typically 20 to 30% too narrow, by our tests."], "values": {"host_band_gap_eV": 2.19, "stable_charges": [1, 0, -1], "transition_levels": [{"charges": "+1/0", "above_valence_band_eV": 1.22, "below_conduction_band_eV": 0.97}, {"charges": "0/-1", "above_valence_band_eV": 1.83, "below_conduction_band_eV": 0.36}]}, "structure": {"cell": {"a": 7.566, "c": 6.965}, "sites": [["In", "4d", 0, 0.5, 0.25], ["Te", "2a", 0, 0, 0], ["Se", "8h", 0.1891, 0.3236, 0]], "relaxed_in": "r²SCAN+rVV10", "starting_structure": "a calculated one from the Alexandria database"}, "ground_state": {"method": "r²SCAN+rVV10", "program": "our DFT code", "energy_above_hull_meV_per_atom": 0, "magnetic_order": "none"}, "notes_on_the_results": {"notes": ["As the Fermi level rises through the gap, the defect's charge goes from +1 to 0, then −1. (+1/0) lies 1.22 eV above the valence-band top and 0.97 eV below the conduction-band bottom. (0/−1) lies 1.83 eV above the valence-band top and 0.36 eV below the conduction-band bottom.", "Counting from the valence-band top, the study from r²SCAN+rVV10's energies, in HSE06's gap of 2.1 eV, has (+1/0) at 1.06 eV; (0/−1) at 1.71 eV. That puts (+1/0) 0.99 eV and (0/−1) 0.34 eV below HSE06's conduction-band bottom.", "At a charge of −1, it has 4 Se at 2.89 Å, where Te had 4 Se at 2.84 Å. At a charge of 0, with one unpaired electron and 75% of the atoms' spin on one Sb, it has 4 Se at 2.87 Å, where Te had 4 Se at 2.84 Å, and lies 0.4 Å off the site. At a charge of +1, it has 4 Se at 2.80 Å, where Te had 4 Se at 2.84 Å, and lies 0.9 Å off the site."]}, "run_times": {"this_property": ["Our DFT code, r²SCAN DFPT permittivity and Born charges with their ground state (7 atoms, 72 k-points, 6×6×6 k-mesh for the density and further k-points of its own for the field's response): 28 s on 16 vCPUs (AMD EPYC).", "Our DFT code, RPA@r²SCAN dielectric matrix at one q-point with its ground state (7 atoms, 3 k-points, 832 empty bands, 150 eV screening cutoff): 13 s on 16 vCPUs (AMD EPYC).", "Our DFT code, DD-RSH-CAM single point (7 atoms, 45 k-points): 29 s on 16 vCPUs (AMD EPYC).", "Our DFT code, DD-RSH-CAM's screened stand-in single point with band energies (7 atoms, 45 k-points, bands at 8 k-points): 93 s on 16 vCPUs (Intel Xeon).", "Our DFT code, r²SCAN single point, 2 runs (7 atoms): 5 s (45 k-points) and 33 s (192 k-points) on 4 vCPUs (Intel Xeon Platinum 8488C).", "Our DFT code, r²SCAN single point with band energies, 5 runs (7 atoms): from 5 s (45 k-points, bands at 43 k-points) to 15 s (45 k-points, bands at 57 k-points) on 4 vCPUs, summing to 53 s.", "Our DFT code, HSE06 single point with band energies (7 atoms, 45 k-points, bands at 7 k-points): 72 s on 16 vCPUs (Intel Xeon).", "Our DFT code, r²SCAN DFPT Γ-point phonons, permittivity and Born charges with their ground state (7 atoms, 72 k-points, 6×6×6 k-mesh for the density and further k-points of its own for the field's response): 3.3 min on 4 vCPUs (Intel Xeon Platinum 8375C).", "pydefect, finite-size charge corrections, 11 runs: 2 to 3 s each on 4 vCPUs (AMD EPYC), summing to 24 s.", "Its runs, timed or not, include those on the perfect crystal, and the semilocal search for the defect's structures."]}}